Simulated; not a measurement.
{"material": "amorphous Al₅₂B₃₅P₁₃ oxide", "nominal_atomic_percent": {"Al": 19.77, "B": 13.31, "O": 61.98, "P": 4.94}, "how_its_cells_were_made": "The learned potential PET-MAD-S 1.6 cooled 6 melts of about 100 atoms (starting temperature 3500 to 3900 K) at 97 to 110 K/ps, with its pressure corrected to DFT's, to 45% of their starting temperature, and then to 300 K in a few ps. VASP, in r²SCAN+rVV10 without spin, then relaxed each glass's atoms and volume at 0 K. Springs kept the hot anions from pairing. So fast a quench leaves more disorder than a real glass has, and the composition may really crystallise or unmix.", "cell": "Number 5 of 6. One cell's values scatter about the glass's.", "atoms_in_the_cell": {"Al": 20, "B": 13, "O": 62, "P": 5}, "structure": {"method": "A learned potential's quench, last relaxed in r²SCAN+rVV10 by our DFT code.", "cubic_cell_side_angstrom": 10.593, "positions_angstrom": {"Al": [[3.5, 6.71, 4.75], [4.28, 10.01, 6.31], [8.47, 9.63, 3.04], [2.78, 1.35, 10.17], [6.28, 7.3, 4.72], [6.98, 2.07, 4.79], [4.51, 7.62, 1.93], [0.93, 7.81, 5.04], [7.73, 3.49, 7.18], [4.14, 2.03, 5.65], [1.75, 6.2, 2.15], [0.11, 2.56, 7.7], [9.85, 5.57, 6.92], [2.76, 3.91, 0.96], [5.02, 4.47, 5.84], [5.66, 6.19, 7.74], [0.19, 4.7, 9.95], [8.5, 3.09, 1.98], [8.17, 10.31, 9.06], [2.5, 0.97, 3.72]], "B": [[9.5, 8.99, 0.35], [6.84, 1.04, 2.31], [9.83, 2.0, 10.23], [6.33, 9.69, 4.56], [10.53, 10.51, 4.58], [0.28, 10.28, 6.97], [2.87, 3.06, 7.76], [0.72, 9.9, 9.4], [6.34, 1.04, 7.45], [3.02, 4.0, 3.82], [1.19, 6.58, 7.74], [10.2, 7.74, 2.53], [2.87, 8.17, 7.25]], "O": [[0.4, 9.64, 5.7], [2.97, 2.66, 4.16], [4.81, 7.2, 3.64], [10.23, 8.1, 3.84], [4.39, 4.48, 0.43], [0.09, 6.7, 1.9], [2.71, 8.02, 5.85], [5.46, 9.05, 5.41], [4.48, 6.06, 9.07], [3.62, 4.87, 4.69], [2.52, 4.51, 2.65], [8.93, 4.41, 3.04], [8.8, 6.68, 7.83], [5.5, 1.15, 1.96], [2.27, 7.27, 8.11], [7.39, 2.16, 2.99], [9.63, 2.33, 0.94], [0.17, 9.17, 10.46], [6.39, 4.68, 7.06], [0.86, 0.55, 3.86], [6.54, 7.63, 8.15], [1.46, 4.98, 0.48], [0.52, 5.61, 8.44], [1.52, 0.34, 9.6], [8.4, 9.22, 7.61], [4.91, 6.35, 6.08], [7.58, 7.56, 5.91], [3.33, 0.08, 2.5], [6.57, 5.29, 9.77], [5.47, 2.97, 4.95], [9.41, 8.69, 1.78], [7.23, 1.84, 6.69], [2.96, 7.17, 1.46], [7.68, 3.28, 8.98], [9.36, 5.58, 5.2], [9.31, 0.98, 9.52], [9.5, 3.83, 7.21], [3.18, 2.53, 8.94], [1.64, 3.23, 7.23], [0.59, 6.74, 6.49], [7.29, 3.68, 0.85], [3.93, 3.37, 6.85], [0.47, 9.49, 8.07], [6.42, 0.42, 4.48], [7.04, 5.68, 4.17], [5.08, 0.91, 6.87], [1.91, 6.78, 3.93], [5.53, 6.7, 0.81], [5.14, 9.25, 1.68], [4.1, 0.27, 0.08], [3.63, 9.17, 7.67], [8.36, 9.12, 10.31], [9.21, 10.58, 4.31], [7.07, 8.79, 3.79], [2.5, 2.26, 1.01], [0.05, 2.93, 9.48], [3.33, 0.49, 5.26], [7.98, 3.56, 5.17], [9.04, 5.01, 10.24], [7.65, 0.07, 1.92], [10.56, 1.0, 6.95], [6.67, 0.45, 8.57]], "P": [[5.11, 5.66, 10.4], [7.86, 7.82, 7.38], [7.71, 4.27, 10.12], [8.32, 4.86, 4.37], [4.49, 0.01, 1.51]]}}, "density": {"method": "The volume that VASP's r²SCAN+rVV10 gave after the learned potential's quench.", "known_error": "It was 4% from the measured density (root mean square) in 45 oxide glasses and dense films.", "g_per_cm3": 2.55}, "thermal_conductivity": {"method": "Calculated by the harmonic theory of Allen and Feldman, in r²SCAN+rVV10 without spin, by our plane-wave PAW DFT code. That relaxed the cell's atoms again at its volume, to 0.003 eV/Å, and found its force constants by perturbation theory, at 500 eV and Γ. They were interpolated to 4×4×4 wavevectors, with the long-ranged forces of the Born charges. A mode's diffusivity sums its couplings to the others by the heat flux, and we gave that sum's delta function a Gaussian's standard deviation of 1.7 meV, which is four spacings of the lower half of the modes. The modes have Bose–Einstein statistics, and the structure is frozen at every temperature. Anharmonicity, the long free paths of sound waves, any electrons' heat and a film's interfaces are left out.", "known_error": "It usually reads low, and it failed its check on films. For about 55 bulk oxide glasses at room temperature, it gave a median 0.8 of the measured value, and 0.65 to 1.1 for eight in ten. About a quarter of those were measured as diffusivities, which we multiplied by our own heat capacities. For 19 oxide and nitride films the median was 0.8 too, but that range was 0.5 to 1.6, and it predicted the changes between one laboratory's films no better than assuming none. In–Zn and In–Ga–Zn oxides read 0.45 to 0.75, and no oxide of Hf or Zr could be checked. Other temperatures are nearly unchecked, and the cold values can be much lower still, as Si₃N₄'s was at 100 K.", "at_300_k_w_per_m_k": 0.887, "along_x_y_and_z_at_300_k_w_per_m_k": [0.865, 0.856, 0.94], "by_temperature_w_per_m_k": {"100 K": 0.401, "150 K": 0.582, "200 K": 0.715, "250 K": 0.813, "300 K": 0.887, "400 K": 0.986, "500 K": 1.05, "600 K": 1.09}}, "dielectric_response": {"method": "Perturbation theory in r²SCAN+rVV10 by our DFT code, on a shifted 2×2×2 mesh, with the ions' part from the harmonic modes at Γ. One soft mode can dominate that part in a cell.", "known_error": "These weren't themselves checked against measurements. In 356 oxide cells both constants were a median 2% above those of a method in VASP, whose static constant erred by about 25% against measured oxides. That one was 1.6 to 1.8 times too high for five of nine films with much La or Zr, and only 0.4 to 0.6 of the four highest measured constants, those of Nb₂O₅, SrTa₂O₆, LaLuO₃ and a bismuth borate.", "electronic_dielectric_constant": 2.42, "static_dielectric_constant": 5.41, "mean_born_charges_e": {"Al": 2.79, "B": 2.16, "O": -1.63, "P": 3.47}}, "run_times": ["r²SCAN+rVV10 relaxation, perturbation theory with a field and Allen–Feldman sums in our DFT code (100 atoms): 355 s on 16 vCPUs (AMD EPYC)."]}